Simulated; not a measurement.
{"series": "Cl atoms in place of O in amorphous In–Ga–Zn oxides in which Zn is 1/4 of the cations", "what_changes": "how much of the rest is Ga, in place of In, and the rate of cooling where the members' names differ in it", "about": "These values are gathered from the members' own records, and the series may have further members that aren't given here. A pair of members is compared in the methods that have both. The methods disagree on it if two put it in opposite orders, each by more than any stated margin, and it's otherwise too close to tell if one is within that margin. Signs are counted likewise. A percentage is null where the mean size is within the margin. Agreement between methods doesn't show that they're right.", "quantities": [{"quantity": "the mean over sites of the barrier of the lowest hop found at charge +1 (Cl moves to another place), in eV", "methods_and_checks": ["Plane-wave PAW DFT in our DFT code, in periodic amorphous cells of about 72 metal atoms that a learned potential quenched and r²SCAN relaxed. r²SCAN found the structures, and the hybrids are single points there. DD-PBE0 has 1/ε∞ of exact exchange, and HISS is a double range-separated hybrid. Each site is an O that was chosen at random, apart from its cell's others. \"HSE06, relaxed\" is no single point, but has each structure converged again in HSE06. At each charge DFT relaxed starting structures about the site. Where a first round of those gave a form of the wanted sort, with an even number of electrons, a learned potential proposed more. The lowest form of that sort was taken, which needn't be the lowest in the cell. Where hops were searched, it then settled, step by step, into any lower minimum that it reaches with its charge kept, either over less than 0.2 eV or, if that minimum is no hop away, by a way no higher than its lowest hop. The film wasn't annealed about it. At +1 it's the ion Cl⁻ at the chosen O's site, or within 2.5 Å of it. At −1, r²SCAN searched for a form that traps two further electrons on metals, of which one lies within 4.2 Å of that site or of the ion. Where there is none, or the level (+1/−1) lies over the conduction edge, it's a shallow donor as far as this search shows, and any such trap is at most metastable. Its starts had the ion at or beside its site, so that form and level are for an ion that has had no time to diffuse away. Parting into a neutral vacancy and a distant ion is often lower, and is estimated apart, where both were calculated. That adds the vacancy's formation energy to that of the added ion that is its cell's lowest in r²SCAN, with no interaction or barrier. Charge 0 wasn't searched, since all three traps of one electron that we tested gave it to the band in a larger cell. A hop moves the defect by over 1.5 Å, or changes which anions are bonded to each other. It keeps its charge all the way, and in r²SCAN has a barrier back of at least 0.15 eV. Ways on which the charge leaves for a band weren't aimed at, and don't count. A move of under 2.5 Å counts only if the ion both loses a metal and gains one. Changing places with an O was hardly searched. A hop may only cross the void that it's in, and leaving that can take several times as much, so the lowest doesn't show how mobile it is. Its hops were aimed at places between the film's atoms. Most leave its own site vacant, though an O may move in. Those by way of a second vacancy, which may be far lower, weren't searched. A hop's barrier is r²SCAN's highest saddle over the start, with no zero-point energy or correction for images. Where it has several, those within 0.1 eV of that one were tested too, and some lower ones, as where its prefactor is large. Its rate adds the waiting time over any of them that lengthens the wait by a quarter or more in some method. An untested one may still be the slowest. A rate is along that one way, and counts no time in any minimum but the start. A hop's end may fall further. A single hop may be undone, so these aren't the activation energies of diffusion. A hop is a site's lowest of its sort in r²SCAN, even where the defect would sooner ionise. A site has no value where none of that sort was converged, and may have none where its search suggests a lower one, so those that have one needn't be typical. Nor has it one in a method in which the hop is shallow, with a filled level at its start or a counted saddle over the conduction edge or within 0.3 eV of it. Of a site's hops that end with the same sort of bonds among anions, only the lowest counts, and none does where a lower way was left unjoined. Two sites that lead to one form and hop count once. The methods share their sites, so they can agree on a difference that is only the sites' scatter. At 14 sites of seven such defects in two compositions, r²SCAN's search was repeated with about twice the starts and paths. Two, of F and Cl in an O's place, found lower starts and hadn't ended. Of the others' 14 lowest barriers, eight stayed within 0.05 eV, and six fell, by 3 to 23%, so a lower hop is often missed. Converged again in cells four times as large, in r²SCAN at the lower cutoff, 13 barriers moved by 0.06 eV (root mean square; 4% of their mean), and one of them by about 20%. Another, which moves 26 atoms, didn't converge there. At the same structures, 94 r²SCAN barriers, none of them O₂'s, differed in VASP by 0.05 eV (root mean square; 4% of their mean), and the oxide ion's by 9%. Against the RPA at the same structures, 131 barriers of F, Cl, N₂ and the oxide ion differed by 8% in r²SCAN, 4% in HSE06, 5% in DD-PBE0 and 14% in HISS (root mean squares, over their mean of 1.3 eV). These defects' prefactors weren't tested, and nor was the harmonic approximation. We know of no measured barrier or rate that is surely this defect's, so these values are unchecked."], "members": [{"member": "In:Ga:Zn = 2:1:1, cooled at 10 K/ps", "note": "Over 8 of 8 sites, with a standard error of about 0.25.", "r²SCAN": 1.76, "HSE06": 1.74, "DD-PBE0": 1.75, "HISS": 1.8, "HSE06, relaxed": 1.74}, {"member": "In:Ga:Zn = 1:2:1, cooled at 10 K/ps", "note": "Over 8 of 8 sites, with a standard error of about 0.13.", "r²SCAN": 2.01, "HSE06": 2.05, "DD-PBE0": 2.06, "HISS": 2.14, "HSE06, relaxed": 2.05}], "agreement": {"margin": 0.35, "all methods": {"on_each_member's_sign": {"agree": 2, "disagree": 0}, "on_each_pair's_order": {"agree": 0, "disagree": 0, "too_close_to_tell": 1}}, "HSE06 against r²SCAN": {"on_each_member's_sign": {"agree": 2, "disagree": 0}, "on_each_pair's_order": {"agree": 0, "disagree": 0, "too_close_to_tell": 1}, "mean_difference": 0.01, "mean_absolute_difference_as_percent_of_the_mean_size": 1.6, "mean_absolute_difference_in_changes_between_members_as_percent_of_their_mean_size": null}, "DD-PBE0 against r²SCAN": {"on_each_member's_sign": {"agree": 2, "disagree": 0}, "on_each_pair's_order": {"agree": 0, "disagree": 0, "too_close_to_tell": 1}, "mean_difference": 0.02, "mean_absolute_difference_as_percent_of_the_mean_size": 1.6, "mean_absolute_difference_in_changes_between_members_as_percent_of_their_mean_size": null}, "HISS against r²SCAN": {"on_each_member's_sign": {"agree": 2, "disagree": 0}, "on_each_pair's_order": {"agree": 0, "disagree": 0, "too_close_to_tell": 1}, "mean_difference": 0.085, "mean_absolute_difference_as_percent_of_the_mean_size": 4.5, "mean_absolute_difference_in_changes_between_members_as_percent_of_their_mean_size": null}, "HSE06, relaxed against r²SCAN": {"on_each_member's_sign": {"agree": 2, "disagree": 0}, "on_each_pair's_order": {"agree": 0, "disagree": 0, "too_close_to_tell": 1}, "mean_difference": 0.01, "mean_absolute_difference_as_percent_of_the_mean_size": 1.6, "mean_absolute_difference_in_changes_between_members_as_percent_of_their_mean_size": null}}}, {"quantity": "the mean over sites of log10 of the rate per second of the lowest hop found at charge +1 (Cl moves to another place), at 400 °C", "methods_and_checks": ["Plane-wave PAW DFT in our DFT code, in periodic amorphous cells of about 72 metal atoms that a learned potential quenched and r²SCAN relaxed. r²SCAN found the structures, and the hybrids are single points there. DD-PBE0 has 1/ε∞ of exact exchange, and HISS is a double range-separated hybrid. Each site is an O that was chosen at random, apart from its cell's others. \"HSE06, relaxed\" is no single point, but has each structure converged again in HSE06. At each charge DFT relaxed starting structures about the site. Where a first round of those gave a form of the wanted sort, with an even number of electrons, a learned potential proposed more. The lowest form of that sort was taken, which needn't be the lowest in the cell. Where hops were searched, it then settled, step by step, into any lower minimum that it reaches with its charge kept, either over less than 0.2 eV or, if that minimum is no hop away, by a way no higher than its lowest hop. The film wasn't annealed about it. At +1 it's the ion Cl⁻ at the chosen O's site, or within 2.5 Å of it. At −1, r²SCAN searched for a form that traps two further electrons on metals, of which one lies within 4.2 Å of that site or of the ion. Where there is none, or the level (+1/−1) lies over the conduction edge, it's a shallow donor as far as this search shows, and any such trap is at most metastable. Its starts had the ion at or beside its site, so that form and level are for an ion that has had no time to diffuse away. Parting into a neutral vacancy and a distant ion is often lower, and is estimated apart, where both were calculated. That adds the vacancy's formation energy to that of the added ion that is its cell's lowest in r²SCAN, with no interaction or barrier. Charge 0 wasn't searched, since all three traps of one electron that we tested gave it to the band in a larger cell. A hop moves the defect by over 1.5 Å, or changes which anions are bonded to each other. It keeps its charge all the way, and in r²SCAN has a barrier back of at least 0.15 eV. Ways on which the charge leaves for a band weren't aimed at, and don't count. A move of under 2.5 Å counts only if the ion both loses a metal and gains one. Changing places with an O was hardly searched. A hop may only cross the void that it's in, and leaving that can take several times as much, so the lowest doesn't show how mobile it is. Its hops were aimed at places between the film's atoms. Most leave its own site vacant, though an O may move in. Those by way of a second vacancy, which may be far lower, weren't searched. A hop's barrier is r²SCAN's highest saddle over the start, with no zero-point energy or correction for images. Where it has several, those within 0.1 eV of that one were tested too, and some lower ones, as where its prefactor is large. Its rate adds the waiting time over any of them that lengthens the wait by a quarter or more in some method. An untested one may still be the slowest. A rate is along that one way, and counts no time in any minimum but the start. A hop's end may fall further. A single hop may be undone, so these aren't the activation energies of diffusion. A hop is a site's lowest of its sort in r²SCAN, even where the defect would sooner ionise. A site has no value where none of that sort was converged, and may have none where its search suggests a lower one, so those that have one needn't be typical. Nor has it one in a method in which the hop is shallow, with a filled level at its start or a counted saddle over the conduction edge or within 0.3 eV of it. Of a site's hops that end with the same sort of bonds among anions, only the lowest counts, and none does where a lower way was left unjoined. Rates are from harmonic transition-state theory with quantum modes and no thermal expansion, times Skodje and Truhlar's tunnelling factor for a parabolic barrier. A prefactor is one saddle's rate divided by exp(−barrier/kT), so it includes the zero-point energy, which the barrier leaves out. Every method's rate has r²SCAN's prefactor, in which any other mode within 15 cm⁻¹ of zero counts as 15. Two sites that lead to one form and hop count once. The methods share their sites, so they can agree on a difference that is only the sites' scatter. At 14 sites of seven such defects in two compositions, r²SCAN's search was repeated with about twice the starts and paths. Two, of F and Cl in an O's place, found lower starts and hadn't ended. Of the others' 14 lowest barriers, eight stayed within 0.05 eV, and six fell, by 3 to 23%, so a lower hop is often missed. Converged again in cells four times as large, in r²SCAN at the lower cutoff, 13 barriers moved by 0.06 eV (root mean square; 4% of their mean), and one of them by about 20%. Another, which moves 26 atoms, didn't converge there. At the same structures, 94 r²SCAN barriers, none of them O₂'s, differed in VASP by 0.05 eV (root mean square; 4% of their mean), and the oxide ion's by 9%. Against the RPA at the same structures, 131 barriers of F, Cl, N₂ and the oxide ion differed by 8% in r²SCAN, 4% in HSE06, 5% in DD-PBE0 and 14% in HISS (root mean squares, over their mean of 1.3 eV). These defects' prefactors weren't tested, and nor was the harmonic approximation. We know of no measured barrier or rate that is surely this defect's, so these values are unchecked."], "members": [{"member": "In:Ga:Zn = 2:1:1, cooled at 10 K/ps", "note": "Over 8 of 8 sites, with a standard error of about 1.70.", "r²SCAN": -0.4, "HSE06": -0.2, "DD-PBE0": -0.3, "HISS": -0.7, "HSE06, relaxed": -0.2}, {"member": "In:Ga:Zn = 1:2:1, cooled at 10 K/ps", "note": "Over 8 of 8 sites, with a standard error of about 0.98.", "r²SCAN": -2.5, "HSE06": -2.8, "DD-PBE0": -2.9, "HISS": -3.4, "HSE06, relaxed": -2.8}], "agreement": {"margin": 2.4, "all methods": {"on_each_member's_sign": {"agree": 1, "disagree": 0, "too_close_to_tell": 1}, "on_each_pair's_order": {"agree": 0, "disagree": 0, "too_close_to_tell": 1}}, "HSE06 against r²SCAN": {"on_each_member's_sign": {"agree": 1, "disagree": 0, "too_close_to_tell": 1}, "on_each_pair's_order": {"agree": 0, "disagree": 0, "too_close_to_tell": 1}, "mean_difference": -0.05, "mean_absolute_difference_as_percent_of_the_mean_size": null, "mean_absolute_difference_in_changes_between_members_as_percent_of_their_mean_size": null}, "DD-PBE0 against r²SCAN": {"on_each_member's_sign": {"agree": 1, "disagree": 0, "too_close_to_tell": 1}, "on_each_pair's_order": {"agree": 0, "disagree": 0, "too_close_to_tell": 1}, "mean_difference": -0.15, "mean_absolute_difference_as_percent_of_the_mean_size": null, "mean_absolute_difference_in_changes_between_members_as_percent_of_their_mean_size": null}, "HISS against r²SCAN": {"on_each_member's_sign": {"agree": 1, "disagree": 0, "too_close_to_tell": 1}, "on_each_pair's_order": {"agree": 0, "disagree": 0, "too_close_to_tell": 1}, "mean_difference": -0.6, "mean_absolute_difference_as_percent_of_the_mean_size": null, "mean_absolute_difference_in_changes_between_members_as_percent_of_their_mean_size": null}, "HSE06, relaxed against r²SCAN": {"on_each_member's_sign": {"agree": 1, "disagree": 0, "too_close_to_tell": 1}, "on_each_pair's_order": {"agree": 0, "disagree": 0, "too_close_to_tell": 1}, "mean_difference": -0.05, "mean_absolute_difference_as_percent_of_the_mean_size": null, "mean_absolute_difference_in_changes_between_members_as_percent_of_their_mean_size": null}}}, {"quantity": "the mean over sites of the level (+1/−1) from the conduction edge, in eV", "methods_and_checks": ["Plane-wave PAW DFT in our DFT code, in periodic amorphous cells of about 72 metal atoms that a learned potential quenched and r²SCAN relaxed. r²SCAN found the structures, and the hybrids are single points there. DD-PBE0 has 1/ε∞ of exact exchange, and HISS is a double range-separated hybrid. Each site is an O that was chosen at random, apart from its cell's others. \"HSE06, relaxed\" is no single point, but has each structure converged again in HSE06. At each charge DFT relaxed starting structures about the site. Where a first round of those gave a form of the wanted sort, with an even number of electrons, a learned potential proposed more. The lowest form of that sort was taken, which needn't be the lowest in the cell. Where hops were searched, it then settled, step by step, into any lower minimum that it reaches with its charge kept, either over less than 0.2 eV or, if that minimum is no hop away, by a way no higher than its lowest hop. The film wasn't annealed about it. At +1 it's the ion Cl⁻ at the chosen O's site, or within 2.5 Å of it. At −1, r²SCAN searched for a form that traps two further electrons on metals, of which one lies within 4.2 Å of that site or of the ion. Where there is none, or the level (+1/−1) lies over the conduction edge, it's a shallow donor as far as this search shows, and any such trap is at most metastable. Its starts had the ion at or beside its site, so that form and level are for an ion that has had no time to diffuse away. Parting into a neutral vacancy and a distant ion is often lower, and is estimated apart, where both were calculated. That adds the vacancy's formation energy to that of the added ion that is its cell's lowest in r²SCAN, with no interaction or barrier. Charge 0 wasn't searched, since all three traps of one electron that we tested gave it to the band in a larger cell. A formation energy has the Fermi level at the same method's conduction edge, counts Cl from ½Cl₂ and O from ½O₂ at rest, and has Kumagai and Oba's correction for a charge's images. A level (q/q′) is the Fermi level at which those charges' lowest forms tie. Unless they say otherwise, levels are counted from the same method's conduction edge in the perfect cell, with its atoms at rest, so a positive one is in the band. The valence edge is that cell's highest filled level, and a level under it means that the holes would rather be in the band. Two charges' forms may lie at different places, and what is calculated from both then includes the energy of that move. A site that has no such form, as one that traps nothing, has no value. Two sites that lead to one form count once. The methods share their sites, so they can agree on a difference that is only the sites' scatter. At 30 sites of ten such defects in three compositions, r²SCAN's search was repeated with up to twice the starts and other random shakes. Of their 55 forms, 51 kept their energy within 0.05 eV. The other four differed by 0.3 to 0.5 eV (20 to 35% of r²SCAN's mean gap), two each way, so a search can miss a lower form. The two that fell were among the five traps beside F or Cl, so the level (+1/−1) may well be too high, there by 0.15 eV. In cells four times as large, relaxed again in r²SCAN at the lower cutoff and with no new search, 55 formation energies moved by 0.13 eV, and 39 levels by 0.12 (root mean squares; both about 9% of that gap). Those of charged added O, of two holes and of two trapped electrons moved by up to 0.5. At the same structures, 16 r²SCAN levels differed in VASP by 0.04 eV, and 47 formation energies by 0.08 (root mean squares; 3 and 6% of that gap). At 15 sites this defect's formation energy at +1 was higher there, by 0.13 eV (9%) on average, for a reason that we haven't traced. From each method's conduction edge, 27 two-electron levels of added O, and of N, F or Cl in an O's place, lay on average 0.60 eV higher in r²SCAN than in the RPA with G₀W₀'s edge, and 0.42 higher in HSE06 (20 and 14% of G₀W₀'s gap). DD-PBE0's and HISS's differed from the RPA's by 2 and 4% of it (root mean squares). No energy or level of this defect in an amorphous film was compared with a measurement, so those and their trends with composition are unchecked. In crystals, the enthalpies of making ZnCl₂, GaCl₃ and InCl₃ from their metals' oxides and Cl₂, with O₂ given off, were compared with measured ones, at 298 K and with r²SCAN's harmonic modes. HSE06's were 0.06 eV off for each Cl (a root mean square; 25% of these small enthalpies), within our bar of 0.2 eV, r²SCAN's 28%, DD-PBE0's 24% and HISS's 9%. HSE06's changes between metals were off by 12% of the measured changes, within our bar of 50%. None has dispersion, which would lower these open crystals, so errors may cancel there. HSE06's gap of amorphous InGaZnO₄ is 21% under measured ones, and DD-PBE0's and HISS's are 8 to 9% over."], "members": [{"member": "In:Ga:Zn = 2:1:1, cooled at 10 K/ps", "note": "Over 8 of 8 sites, with a standard error of about 0.13. At 6 of the 8 the trap is shallow in r²SCAN, and a larger cell may not hold it. Hops were searched at 7 sites, which lets a form settle lower.", "r²SCAN": 0.82, "HSE06": 0.65, "DD-PBE0": 0.29, "HISS": 0.38}, {"member": "In:Ga:Zn = 1:2:1, cooled at 10 K/ps", "note": "Over 7 of 8 sites, with a standard error of about 0.13. At 5 of the 7 the trap is shallow in r²SCAN, and a larger cell may not hold it. Hops were searched at 6 sites, which lets a form settle lower.", "r²SCAN": 0.78, "HSE06": 0.59, "DD-PBE0": 0.18, "HISS": 0.37, "HSE06, relaxed": 0.56}], "agreement": {"margin": 0.19, "all methods": {"on_each_member's_sign": {"agree": 1, "disagree": 0, "too_close_to_tell": 1}, "on_each_pair's_order": {"agree": 0, "disagree": 0, "too_close_to_tell": 1}}, "HSE06 against r²SCAN": {"on_each_member's_sign": {"agree": 2, "disagree": 0}, "on_each_pair's_order": {"agree": 0, "disagree": 0, "too_close_to_tell": 1}, "mean_difference": -0.18, "mean_absolute_difference_as_percent_of_the_mean_size": 22.5, "mean_absolute_difference_in_changes_between_members_as_percent_of_their_mean_size": null}, "DD-PBE0 against r²SCAN": {"on_each_member's_sign": {"agree": 1, "disagree": 0, "too_close_to_tell": 1}, "on_each_pair's_order": {"agree": 0, "disagree": 0, "too_close_to_tell": 1}, "mean_difference": -0.565, "mean_absolute_difference_as_percent_of_the_mean_size": 70.6, "mean_absolute_difference_in_changes_between_members_as_percent_of_their_mean_size": null}, "HISS against r²SCAN": {"on_each_member's_sign": {"agree": 2, "disagree": 0}, "on_each_pair's_order": {"agree": 0, "disagree": 0, "too_close_to_tell": 1}, "mean_difference": -0.425, "mean_absolute_difference_as_percent_of_the_mean_size": 53.1, "mean_absolute_difference_in_changes_between_members_as_percent_of_their_mean_size": null}}}, {"quantity": "the mean over sites of the formation energy at charge +1, in eV", "methods_and_checks": ["Plane-wave PAW DFT in our DFT code, in periodic amorphous cells of about 72 metal atoms that a learned potential quenched and r²SCAN relaxed. r²SCAN found the structures, and the hybrids are single points there. DD-PBE0 has 1/ε∞ of exact exchange, and HISS is a double range-separated hybrid. Each site is an O that was chosen at random, apart from its cell's others. \"HSE06, relaxed\" is no single point, but has each structure converged again in HSE06. At each charge DFT relaxed starting structures about the site. Where a first round of those gave a form of the wanted sort, with an even number of electrons, a learned potential proposed more. The lowest form of that sort was taken, which needn't be the lowest in the cell. Where hops were searched, it then settled, step by step, into any lower minimum that it reaches with its charge kept, either over less than 0.2 eV or, if that minimum is no hop away, by a way no higher than its lowest hop. The film wasn't annealed about it. At +1 it's the ion Cl⁻ at the chosen O's site, or within 2.5 Å of it. At −1, r²SCAN searched for a form that traps two further electrons on metals, of which one lies within 4.2 Å of that site or of the ion. Where there is none, or the level (+1/−1) lies over the conduction edge, it's a shallow donor as far as this search shows, and any such trap is at most metastable. Its starts had the ion at or beside its site, so that form and level are for an ion that has had no time to diffuse away. Parting into a neutral vacancy and a distant ion is often lower, and is estimated apart, where both were calculated. That adds the vacancy's formation energy to that of the added ion that is its cell's lowest in r²SCAN, with no interaction or barrier. Charge 0 wasn't searched, since all three traps of one electron that we tested gave it to the band in a larger cell. A formation energy has the Fermi level at the same method's conduction edge, counts Cl from ½Cl₂ and O from ½O₂ at rest, and has Kumagai and Oba's correction for a charge's images. A level (q/q′) is the Fermi level at which those charges' lowest forms tie. Unless they say otherwise, levels are counted from the same method's conduction edge in the perfect cell, with its atoms at rest, so a positive one is in the band. The valence edge is that cell's highest filled level, and a level under it means that the holes would rather be in the band. Two charges' forms may lie at different places, and what is calculated from both then includes the energy of that move. A site that has no such form, as one that traps nothing, has no value. Two sites that lead to one form count once. The methods share their sites, so they can agree on a difference that is only the sites' scatter. At 30 sites of ten such defects in three compositions, r²SCAN's search was repeated with up to twice the starts and other random shakes. Of their 55 forms, 51 kept their energy within 0.05 eV. The other four differed by 0.3 to 0.5 eV (20 to 35% of r²SCAN's mean gap), two each way, so a search can miss a lower form. The two that fell were among the five traps beside F or Cl, so the level (+1/−1) may well be too high, there by 0.15 eV. In cells four times as large, relaxed again in r²SCAN at the lower cutoff and with no new search, 55 formation energies moved by 0.13 eV, and 39 levels by 0.12 (root mean squares; both about 9% of that gap). Those of charged added O, of two holes and of two trapped electrons moved by up to 0.5. At the same structures, 16 r²SCAN levels differed in VASP by 0.04 eV, and 47 formation energies by 0.08 (root mean squares; 3 and 6% of that gap). At 15 sites this defect's formation energy at +1 was higher there, by 0.13 eV (9%) on average, for a reason that we haven't traced. From each method's conduction edge, 27 two-electron levels of added O, and of N, F or Cl in an O's place, lay on average 0.60 eV higher in r²SCAN than in the RPA with G₀W₀'s edge, and 0.42 higher in HSE06 (20 and 14% of G₀W₀'s gap). DD-PBE0's and HISS's differed from the RPA's by 2 and 4% of it (root mean squares). No energy or level of this defect in an amorphous film was compared with a measurement, so those and their trends with composition are unchecked. In crystals, the enthalpies of making ZnCl₂, GaCl₃ and InCl₃ from their metals' oxides and Cl₂, with O₂ given off, were compared with measured ones, at 298 K and with r²SCAN's harmonic modes. HSE06's were 0.06 eV off for each Cl (a root mean square; 25% of these small enthalpies), within our bar of 0.2 eV, r²SCAN's 28%, DD-PBE0's 24% and HISS's 9%. HSE06's changes between metals were off by 12% of the measured changes, within our bar of 50%. None has dispersion, which would lower these open crystals, so errors may cancel there. HSE06's gap of amorphous InGaZnO₄ is 21% under measured ones, and DD-PBE0's and HISS's are 8 to 9% over."], "members": [{"member": "In:Ga:Zn = 2:1:1, cooled at 10 K/ps", "note": "Over 7 of 8 sites, with a standard error of about 0.20. Hops were searched at 7 sites, which lets a form settle lower.", "r²SCAN": 1.71, "HSE06": 1.96, "DD-PBE0": 2.31, "HISS": 2.36, "HSE06, relaxed": 2.0}, {"member": "In:Ga:Zn = 1:2:1, cooled at 10 K/ps", "note": "Over 8 of 8 sites, with a standard error of about 0.19. Hops were searched at 6 sites, which lets a form settle lower.", "r²SCAN": 1.33, "HSE06": 1.63, "DD-PBE0": 2.04, "HISS": 2.0, "HSE06, relaxed": 1.66}], "agreement": {"margin": 0.29, "all methods": {"on_each_member's_sign": {"agree": 2, "disagree": 0}, "on_each_pair's_order": {"agree": 0, "disagree": 0, "too_close_to_tell": 1}}, "HSE06 against r²SCAN": {"on_each_member's_sign": {"agree": 2, "disagree": 0}, "on_each_pair's_order": {"agree": 1, "disagree": 0}, "mean_difference": 0.275, "mean_absolute_difference_as_percent_of_the_mean_size": 18.1, "mean_absolute_difference_in_changes_between_members_as_percent_of_their_mean_size": 13.2}, "DD-PBE0 against r²SCAN": {"on_each_member's_sign": {"agree": 2, "disagree": 0}, "on_each_pair's_order": {"agree": 0, "disagree": 0, "too_close_to_tell": 1}, "mean_difference": 0.655, "mean_absolute_difference_as_percent_of_the_mean_size": 43.1, "mean_absolute_difference_in_changes_between_members_as_percent_of_their_mean_size": 28.9}, "HISS against r²SCAN": {"on_each_member's_sign": {"agree": 2, "disagree": 0}, "on_each_pair's_order": {"agree": 1, "disagree": 0}, "mean_difference": 0.66, "mean_absolute_difference_as_percent_of_the_mean_size": 43.4, "mean_absolute_difference_in_changes_between_members_as_percent_of_their_mean_size": 5.3}, "HSE06, relaxed against r²SCAN": {"on_each_member's_sign": {"agree": 2, "disagree": 0}, "on_each_pair's_order": {"agree": 1, "disagree": 0}, "mean_difference": 0.31, "mean_absolute_difference_as_percent_of_the_mean_size": 20.4, "mean_absolute_difference_in_changes_between_members_as_percent_of_their_mean_size": 10.5}}}, {"quantity": "the mean over sites of the formation energy at charge −1, in eV", "methods_and_checks": ["Plane-wave PAW DFT in our DFT code, in periodic amorphous cells of about 72 metal atoms that a learned potential quenched and r²SCAN relaxed. r²SCAN found the structures, and the hybrids are single points there. DD-PBE0 has 1/ε∞ of exact exchange, and HISS is a double range-separated hybrid. Each site is an O that was chosen at random, apart from its cell's others. \"HSE06, relaxed\" is no single point, but has each structure converged again in HSE06. At each charge DFT relaxed starting structures about the site. Where a first round of those gave a form of the wanted sort, with an even number of electrons, a learned potential proposed more. The lowest form of that sort was taken, which needn't be the lowest in the cell. Where hops were searched, it then settled, step by step, into any lower minimum that it reaches with its charge kept, either over less than 0.2 eV or, if that minimum is no hop away, by a way no higher than its lowest hop. The film wasn't annealed about it. At +1 it's the ion Cl⁻ at the chosen O's site, or within 2.5 Å of it. At −1, r²SCAN searched for a form that traps two further electrons on metals, of which one lies within 4.2 Å of that site or of the ion. Where there is none, or the level (+1/−1) lies over the conduction edge, it's a shallow donor as far as this search shows, and any such trap is at most metastable. Its starts had the ion at or beside its site, so that form and level are for an ion that has had no time to diffuse away. Parting into a neutral vacancy and a distant ion is often lower, and is estimated apart, where both were calculated. That adds the vacancy's formation energy to that of the added ion that is its cell's lowest in r²SCAN, with no interaction or barrier. Charge 0 wasn't searched, since all three traps of one electron that we tested gave it to the band in a larger cell. A formation energy has the Fermi level at the same method's conduction edge, counts Cl from ½Cl₂ and O from ½O₂ at rest, and has Kumagai and Oba's correction for a charge's images. A level (q/q′) is the Fermi level at which those charges' lowest forms tie. Unless they say otherwise, levels are counted from the same method's conduction edge in the perfect cell, with its atoms at rest, so a positive one is in the band. The valence edge is that cell's highest filled level, and a level under it means that the holes would rather be in the band. Two charges' forms may lie at different places, and what is calculated from both then includes the energy of that move. A site that has no such form, as one that traps nothing, has no value. Two sites that lead to one form count once. The methods share their sites, so they can agree on a difference that is only the sites' scatter. At 30 sites of ten such defects in three compositions, r²SCAN's search was repeated with up to twice the starts and other random shakes. Of their 55 forms, 51 kept their energy within 0.05 eV. The other four differed by 0.3 to 0.5 eV (20 to 35% of r²SCAN's mean gap), two each way, so a search can miss a lower form. The two that fell were among the five traps beside F or Cl, so the level (+1/−1) may well be too high, there by 0.15 eV. In cells four times as large, relaxed again in r²SCAN at the lower cutoff and with no new search, 55 formation energies moved by 0.13 eV, and 39 levels by 0.12 (root mean squares; both about 9% of that gap). Those of charged added O, of two holes and of two trapped electrons moved by up to 0.5. At the same structures, 16 r²SCAN levels differed in VASP by 0.04 eV, and 47 formation energies by 0.08 (root mean squares; 3 and 6% of that gap). At 15 sites this defect's formation energy at +1 was higher there, by 0.13 eV (9%) on average, for a reason that we haven't traced. From each method's conduction edge, 27 two-electron levels of added O, and of N, F or Cl in an O's place, lay on average 0.60 eV higher in r²SCAN than in the RPA with G₀W₀'s edge, and 0.42 higher in HSE06 (20 and 14% of G₀W₀'s gap). DD-PBE0's and HISS's differed from the RPA's by 2 and 4% of it (root mean squares). No energy or level of this defect in an amorphous film was compared with a measurement, so those and their trends with composition are unchecked. In crystals, the enthalpies of making ZnCl₂, GaCl₃ and InCl₃ from their metals' oxides and Cl₂, with O₂ given off, were compared with measured ones, at 298 K and with r²SCAN's harmonic modes. HSE06's were 0.06 eV off for each Cl (a root mean square; 25% of these small enthalpies), within our bar of 0.2 eV, r²SCAN's 28%, DD-PBE0's 24% and HISS's 9%. HSE06's changes between metals were off by 12% of the measured changes, within our bar of 50%. None has dispersion, which would lower these open crystals, so errors may cancel there. HSE06's gap of amorphous InGaZnO₄ is 21% under measured ones, and DD-PBE0's and HISS's are 8 to 9% over."], "members": [{"member": "In:Ga:Zn = 2:1:1, cooled at 10 K/ps", "note": "Over 7 of 8 sites, with a standard error of about 0.23. At 5 of the 7 the trap is shallow in r²SCAN, and a larger cell may not hold it. Hops were searched at 7 sites, which lets a form settle lower.", "r²SCAN": 3.04, "HSE06": 2.95, "DD-PBE0": 2.58, "HISS": 2.81, "HSE06, relaxed": 2.89}, {"member": "In:Ga:Zn = 1:2:1, cooled at 10 K/ps", "note": "Over 7 of 8 sites, with a standard error of about 0.15. At 5 of the 7 the trap is shallow in r²SCAN, and a larger cell may not hold it. Hops were searched at 6 sites, which lets a form settle lower.", "r²SCAN": 2.91, "HSE06": 2.83, "DD-PBE0": 2.41, "HISS": 2.74, "HSE06, relaxed": 2.79}], "agreement": {"margin": 0.33, "all methods": {"on_each_member's_sign": {"agree": 2, "disagree": 0}, "on_each_pair's_order": {"agree": 0, "disagree": 0, "too_close_to_tell": 1}}, "HSE06 against r²SCAN": {"on_each_member's_sign": {"agree": 2, "disagree": 0}, "on_each_pair's_order": {"agree": 0, "disagree": 0, "too_close_to_tell": 1}, "mean_difference": -0.085, "mean_absolute_difference_as_percent_of_the_mean_size": 2.9, "mean_absolute_difference_in_changes_between_members_as_percent_of_their_mean_size": null}, "DD-PBE0 against r²SCAN": {"on_each_member's_sign": {"agree": 2, "disagree": 0}, "on_each_pair's_order": {"agree": 0, "disagree": 0, "too_close_to_tell": 1}, "mean_difference": -0.48, "mean_absolute_difference_as_percent_of_the_mean_size": 16.1, "mean_absolute_difference_in_changes_between_members_as_percent_of_their_mean_size": null}, "HISS against r²SCAN": {"on_each_member's_sign": {"agree": 2, "disagree": 0}, "on_each_pair's_order": {"agree": 0, "disagree": 0, "too_close_to_tell": 1}, "mean_difference": -0.2, "mean_absolute_difference_as_percent_of_the_mean_size": 6.7, "mean_absolute_difference_in_changes_between_members_as_percent_of_their_mean_size": null}, "HSE06, relaxed against r²SCAN": {"on_each_member's_sign": {"agree": 2, "disagree": 0}, "on_each_pair's_order": {"agree": 0, "disagree": 0, "too_close_to_tell": 1}, "mean_difference": -0.135, "mean_absolute_difference_as_percent_of_the_mean_size": 4.5, "mean_absolute_difference_in_changes_between_members_as_percent_of_their_mean_size": null}}}, {"quantity": "the mean over sites of the Fermi level at which the ion at charge +1 would take two electrons and part into a neutral vacancy and a distant ion, from the conduction edge, in eV", "methods_and_checks": ["Plane-wave PAW DFT in our DFT code, in periodic amorphous cells of about 72 metal atoms that a learned potential quenched and r²SCAN relaxed. r²SCAN found the structures, and the hybrids are single points there. DD-PBE0 has 1/ε∞ of exact exchange, and HISS is a double range-separated hybrid. Each site is an O that was chosen at random, apart from its cell's others. \"HSE06, relaxed\" is no single point, but has each structure converged again in HSE06. At each charge DFT relaxed starting structures about the site. Where a first round of those gave a form of the wanted sort, with an even number of electrons, a learned potential proposed more. The lowest form of that sort was taken, which needn't be the lowest in the cell. Where hops were searched, it then settled, step by step, into any lower minimum that it reaches with its charge kept, either over less than 0.2 eV or, if that minimum is no hop away, by a way no higher than its lowest hop. The film wasn't annealed about it. At +1 it's the ion Cl⁻ at the chosen O's site, or within 2.5 Å of it. At −1, r²SCAN searched for a form that traps two further electrons on metals, of which one lies within 4.2 Å of that site or of the ion. Where there is none, or the level (+1/−1) lies over the conduction edge, it's a shallow donor as far as this search shows, and any such trap is at most metastable. Its starts had the ion at or beside its site, so that form and level are for an ion that has had no time to diffuse away. Parting into a neutral vacancy and a distant ion is often lower, and is estimated apart, where both were calculated. That adds the vacancy's formation energy to that of the added ion that is its cell's lowest in r²SCAN, with no interaction or barrier. Charge 0 wasn't searched, since all three traps of one electron that we tested gave it to the band in a larger cell. A formation energy has the Fermi level at the same method's conduction edge, counts Cl from ½Cl₂ and O from ½O₂ at rest, and has Kumagai and Oba's correction for a charge's images. A level (q/q′) is the Fermi level at which those charges' lowest forms tie. Unless they say otherwise, levels are counted from the same method's conduction edge in the perfect cell, with its atoms at rest, so a positive one is in the band. The valence edge is that cell's highest filled level, and a level under it means that the holes would rather be in the band. Two charges' forms may lie at different places, and what is calculated from both then includes the energy of that move. A site that has no such form, as one that traps nothing, has no value. Two sites that lead to one form count once. The methods share their sites, so they can agree on a difference that is only the sites' scatter. At 30 sites of ten such defects in three compositions, r²SCAN's search was repeated with up to twice the starts and other random shakes. Of their 55 forms, 51 kept their energy within 0.05 eV. The other four differed by 0.3 to 0.5 eV (20 to 35% of r²SCAN's mean gap), two each way, so a search can miss a lower form. The two that fell were among the five traps beside F or Cl, so the level (+1/−1) may well be too high, there by 0.15 eV. In cells four times as large, relaxed again in r²SCAN at the lower cutoff and with no new search, 55 formation energies moved by 0.13 eV, and 39 levels by 0.12 (root mean squares; both about 9% of that gap). Those of charged added O, of two holes and of two trapped electrons moved by up to 0.5. At the same structures, 16 r²SCAN levels differed in VASP by 0.04 eV, and 47 formation energies by 0.08 (root mean squares; 3 and 6% of that gap). At 15 sites this defect's formation energy at +1 was higher there, by 0.13 eV (9%) on average, for a reason that we haven't traced. From each method's conduction edge, 27 two-electron levels of added O, and of N, F or Cl in an O's place, lay on average 0.60 eV higher in r²SCAN than in the RPA with G₀W₀'s edge, and 0.42 higher in HSE06 (20 and 14% of G₀W₀'s gap). DD-PBE0's and HISS's differed from the RPA's by 2 and 4% of it (root mean squares). No energy or level of this defect in an amorphous film was compared with a measurement, so those and their trends with composition are unchecked. In crystals, the enthalpies of making ZnCl₂, GaCl₃ and InCl₃ from their metals' oxides and Cl₂, with O₂ given off, were compared with measured ones, at 298 K and with r²SCAN's harmonic modes. HSE06's were 0.06 eV off for each Cl (a root mean square; 25% of these small enthalpies), within our bar of 0.2 eV, r²SCAN's 28%, DD-PBE0's 24% and HISS's 9%. HSE06's changes between metals were off by 12% of the measured changes, within our bar of 50%. None has dispersion, which would lower these open crystals, so errors may cancel there. HSE06's gap of amorphous InGaZnO₄ is 21% under measured ones, and DD-PBE0's and HISS's are 8 to 9% over."], "members": [{"member": "In:Ga:Zn = 2:1:1, cooled at 10 K/ps", "note": "Over 6 of 8 sites, with a standard error of about 0.11. Those that have it needn't be typical. Hops were searched at 7 sites, which lets a form settle lower.", "r²SCAN": 0.51, "HSE06": 0.36, "DD-PBE0": 0.01, "HISS": 0.11, "HSE06, relaxed": 0.33}, {"member": "In:Ga:Zn = 1:2:1, cooled at 10 K/ps", "note": "Over 6 of 8 sites, with a standard error of about 0.16. Those that have it needn't be typical. Hops were searched at 6 sites, which lets a form settle lower.", "r²SCAN": 0.64, "HSE06": 0.46, "DD-PBE0": 0.04, "HISS": 0.24, "HSE06, relaxed": 0.42}], "agreement": {"margin": 0.23, "all methods": {"on_each_member's_sign": {"agree": 0, "disagree": 0, "too_close_to_tell": 2}, "on_each_pair's_order": {"agree": 0, "disagree": 0, "too_close_to_tell": 1}}, "HSE06 against r²SCAN": {"on_each_member's_sign": {"agree": 2, "disagree": 0}, "on_each_pair's_order": {"agree": 0, "disagree": 0, "too_close_to_tell": 1}, "mean_difference": -0.165, "mean_absolute_difference_as_percent_of_the_mean_size": 28.7, "mean_absolute_difference_in_changes_between_members_as_percent_of_their_mean_size": null}, "DD-PBE0 against r²SCAN": {"on_each_member's_sign": {"agree": 0, "disagree": 0, "too_close_to_tell": 2}, "on_each_pair's_order": {"agree": 0, "disagree": 0, "too_close_to_tell": 1}, "mean_difference": -0.55, "mean_absolute_difference_as_percent_of_the_mean_size": 95.7, "mean_absolute_difference_in_changes_between_members_as_percent_of_their_mean_size": null}, "HISS against r²SCAN": {"on_each_member's_sign": {"agree": 1, "disagree": 0, "too_close_to_tell": 1}, "on_each_pair's_order": {"agree": 0, "disagree": 0, "too_close_to_tell": 1}, "mean_difference": -0.4, "mean_absolute_difference_as_percent_of_the_mean_size": 69.6, "mean_absolute_difference_in_changes_between_members_as_percent_of_their_mean_size": null}, "HSE06, relaxed against r²SCAN": {"on_each_member's_sign": {"agree": 2, "disagree": 0}, "on_each_pair's_order": {"agree": 0, "disagree": 0, "too_close_to_tell": 1}, "mean_difference": -0.2, "mean_absolute_difference_as_percent_of_the_mean_size": 34.8, "mean_absolute_difference_in_changes_between_members_as_percent_of_their_mean_size": null}}}, {"quantity": "the mean over sites of the energy of filling the same site's vacancy from ½Cl₂, from charge 0 to +1, with electrons at the conduction edge, in eV", "methods_and_checks": ["Plane-wave PAW DFT in our DFT code, in periodic amorphous cells of about 72 metal atoms that a learned potential quenched and r²SCAN relaxed. r²SCAN found the structures, and the hybrids are single points there. DD-PBE0 has 1/ε∞ of exact exchange, and HISS is a double range-separated hybrid. Each site is an O that was chosen at random, apart from its cell's others. \"HSE06, relaxed\" is no single point, but has each structure converged again in HSE06. At each charge DFT relaxed starting structures about the site. Where a first round of those gave a form of the wanted sort, with an even number of electrons, a learned potential proposed more. The lowest form of that sort was taken, which needn't be the lowest in the cell. Where hops were searched, it then settled, step by step, into any lower minimum that it reaches with its charge kept, either over less than 0.2 eV or, if that minimum is no hop away, by a way no higher than its lowest hop. The film wasn't annealed about it. At +1 it's the ion Cl⁻ at the chosen O's site, or within 2.5 Å of it. At −1, r²SCAN searched for a form that traps two further electrons on metals, of which one lies within 4.2 Å of that site or of the ion. Where there is none, or the level (+1/−1) lies over the conduction edge, it's a shallow donor as far as this search shows, and any such trap is at most metastable. Its starts had the ion at or beside its site, so that form and level are for an ion that has had no time to diffuse away. Parting into a neutral vacancy and a distant ion is often lower, and is estimated apart, where both were calculated. That adds the vacancy's formation energy to that of the added ion that is its cell's lowest in r²SCAN, with no interaction or barrier. Charge 0 wasn't searched, since all three traps of one electron that we tested gave it to the band in a larger cell. A formation energy has the Fermi level at the same method's conduction edge, counts Cl from ½Cl₂ and O from ½O₂ at rest, and has Kumagai and Oba's correction for a charge's images. A level (q/q′) is the Fermi level at which those charges' lowest forms tie. Unless they say otherwise, levels are counted from the same method's conduction edge in the perfect cell, with its atoms at rest, so a positive one is in the band. The valence edge is that cell's highest filled level, and a level under it means that the holes would rather be in the band. Two charges' forms may lie at different places, and what is calculated from both then includes the energy of that move. A site that has no such form, as one that traps nothing, has no value. Two sites that lead to one form count once. The methods share their sites, so they can agree on a difference that is only the sites' scatter. At 30 sites of ten such defects in three compositions, r²SCAN's search was repeated with up to twice the starts and other random shakes. Of their 55 forms, 51 kept their energy within 0.05 eV. The other four differed by 0.3 to 0.5 eV (20 to 35% of r²SCAN's mean gap), two each way, so a search can miss a lower form. The two that fell were among the five traps beside F or Cl, so the level (+1/−1) may well be too high, there by 0.15 eV. In cells four times as large, relaxed again in r²SCAN at the lower cutoff and with no new search, 55 formation energies moved by 0.13 eV, and 39 levels by 0.12 (root mean squares; both about 9% of that gap). Those of charged added O, of two holes and of two trapped electrons moved by up to 0.5. At the same structures, 16 r²SCAN levels differed in VASP by 0.04 eV, and 47 formation energies by 0.08 (root mean squares; 3 and 6% of that gap). At 15 sites this defect's formation energy at +1 was higher there, by 0.13 eV (9%) on average, for a reason that we haven't traced. From each method's conduction edge, 27 two-electron levels of added O, and of N, F or Cl in an O's place, lay on average 0.60 eV higher in r²SCAN than in the RPA with G₀W₀'s edge, and 0.42 higher in HSE06 (20 and 14% of G₀W₀'s gap). DD-PBE0's and HISS's differed from the RPA's by 2 and 4% of it (root mean squares). No energy or level of this defect in an amorphous film was compared with a measurement, so those and their trends with composition are unchecked. In crystals, the enthalpies of making ZnCl₂, GaCl₃ and InCl₃ from their metals' oxides and Cl₂, with O₂ given off, were compared with measured ones, at 298 K and with r²SCAN's harmonic modes. HSE06's were 0.06 eV off for each Cl (a root mean square; 25% of these small enthalpies), within our bar of 0.2 eV, r²SCAN's 28%, DD-PBE0's 24% and HISS's 9%. HSE06's changes between metals were off by 12% of the measured changes, within our bar of 50%. None has dispersion, which would lower these open crystals, so errors may cancel there. HSE06's gap of amorphous InGaZnO₄ is 21% under measured ones, and DD-PBE0's and HISS's are 8 to 9% over."], "members": [{"member": "In:Ga:Zn = 2:1:1, cooled at 10 K/ps", "note": "Over 6 of 8 sites, with a standard error of about 0.22. Those that have it needn't be typical. Hops were searched at 7 sites, which lets a form settle lower.", "r²SCAN": -2.07, "HSE06": -1.63, "DD-PBE0": -1.32, "HISS": -1.66, "HSE06, relaxed": -1.6}, {"member": "In:Ga:Zn = 1:2:1, cooled at 10 K/ps", "note": "Over 6 of 8 sites, with a standard error of about 0.25. Those that have it needn't be typical. Hops were searched at 6 sites, which lets a form settle lower.", "r²SCAN": -2.37, "HSE06": -1.88, "DD-PBE0": -1.55, "HISS": -1.91, "HSE06, relaxed": -1.85}], "agreement": {"margin": 0.35, "all methods": {"on_each_member's_sign": {"agree": 2, "disagree": 0}, "on_each_pair's_order": {"agree": 0, "disagree": 0, "too_close_to_tell": 1}}, "HSE06 against r²SCAN": {"on_each_member's_sign": {"agree": 2, "disagree": 0}, "on_each_pair's_order": {"agree": 0, "disagree": 0, "too_close_to_tell": 1}, "mean_difference": 0.465, "mean_absolute_difference_as_percent_of_the_mean_size": 20.9, "mean_absolute_difference_in_changes_between_members_as_percent_of_their_mean_size": null}, "DD-PBE0 against r²SCAN": {"on_each_member's_sign": {"agree": 2, "disagree": 0}, "on_each_pair's_order": {"agree": 0, "disagree": 0, "too_close_to_tell": 1}, "mean_difference": 0.785, "mean_absolute_difference_as_percent_of_the_mean_size": 35.4, "mean_absolute_difference_in_changes_between_members_as_percent_of_their_mean_size": null}, "HISS against r²SCAN": {"on_each_member's_sign": {"agree": 2, "disagree": 0}, "on_each_pair's_order": {"agree": 0, "disagree": 0, "too_close_to_tell": 1}, "mean_difference": 0.435, "mean_absolute_difference_as_percent_of_the_mean_size": 19.6, "mean_absolute_difference_in_changes_between_members_as_percent_of_their_mean_size": null}, "HSE06, relaxed against r²SCAN": {"on_each_member's_sign": {"agree": 2, "disagree": 0}, "on_each_pair's_order": {"agree": 0, "disagree": 0, "too_close_to_tell": 1}, "mean_difference": 0.495, "mean_absolute_difference_as_percent_of_the_mean_size": 22.3, "mean_absolute_difference_in_changes_between_members_as_percent_of_their_mean_size": null}}}, {"quantity": "the mean over sites of the energy of filling the same site's vacancy from ½Cl₂, from charge +2 to +1, with electrons at the conduction edge, in eV", "methods_and_checks": ["Plane-wave PAW DFT in our DFT code, in periodic amorphous cells of about 72 metal atoms that a learned potential quenched and r²SCAN relaxed. r²SCAN found the structures, and the hybrids are single points there. DD-PBE0 has 1/ε∞ of exact exchange, and HISS is a double range-separated hybrid. Each site is an O that was chosen at random, apart from its cell's others. \"HSE06, relaxed\" is no single point, but has each structure converged again in HSE06. At each charge DFT relaxed starting structures about the site. Where a first round of those gave a form of the wanted sort, with an even number of electrons, a learned potential proposed more. The lowest form of that sort was taken, which needn't be the lowest in the cell. Where hops were searched, it then settled, step by step, into any lower minimum that it reaches with its charge kept, either over less than 0.2 eV or, if that minimum is no hop away, by a way no higher than its lowest hop. The film wasn't annealed about it. At +1 it's the ion Cl⁻ at the chosen O's site, or within 2.5 Å of it. At −1, r²SCAN searched for a form that traps two further electrons on metals, of which one lies within 4.2 Å of that site or of the ion. Where there is none, or the level (+1/−1) lies over the conduction edge, it's a shallow donor as far as this search shows, and any such trap is at most metastable. Its starts had the ion at or beside its site, so that form and level are for an ion that has had no time to diffuse away. Parting into a neutral vacancy and a distant ion is often lower, and is estimated apart, where both were calculated. That adds the vacancy's formation energy to that of the added ion that is its cell's lowest in r²SCAN, with no interaction or barrier. Charge 0 wasn't searched, since all three traps of one electron that we tested gave it to the band in a larger cell. A formation energy has the Fermi level at the same method's conduction edge, counts Cl from ½Cl₂ and O from ½O₂ at rest, and has Kumagai and Oba's correction for a charge's images. A level (q/q′) is the Fermi level at which those charges' lowest forms tie. Unless they say otherwise, levels are counted from the same method's conduction edge in the perfect cell, with its atoms at rest, so a positive one is in the band. The valence edge is that cell's highest filled level, and a level under it means that the holes would rather be in the band. Two charges' forms may lie at different places, and what is calculated from both then includes the energy of that move. A site that has no such form, as one that traps nothing, has no value. Two sites that lead to one form count once. The methods share their sites, so they can agree on a difference that is only the sites' scatter. At 30 sites of ten such defects in three compositions, r²SCAN's search was repeated with up to twice the starts and other random shakes. Of their 55 forms, 51 kept their energy within 0.05 eV. The other four differed by 0.3 to 0.5 eV (20 to 35% of r²SCAN's mean gap), two each way, so a search can miss a lower form. The two that fell were among the five traps beside F or Cl, so the level (+1/−1) may well be too high, there by 0.15 eV. In cells four times as large, relaxed again in r²SCAN at the lower cutoff and with no new search, 55 formation energies moved by 0.13 eV, and 39 levels by 0.12 (root mean squares; both about 9% of that gap). Those of charged added O, of two holes and of two trapped electrons moved by up to 0.5. At the same structures, 16 r²SCAN levels differed in VASP by 0.04 eV, and 47 formation energies by 0.08 (root mean squares; 3 and 6% of that gap). At 15 sites this defect's formation energy at +1 was higher there, by 0.13 eV (9%) on average, for a reason that we haven't traced. From each method's conduction edge, 27 two-electron levels of added O, and of N, F or Cl in an O's place, lay on average 0.60 eV higher in r²SCAN than in the RPA with G₀W₀'s edge, and 0.42 higher in HSE06 (20 and 14% of G₀W₀'s gap). DD-PBE0's and HISS's differed from the RPA's by 2 and 4% of it (root mean squares). No energy or level of this defect in an amorphous film was compared with a measurement, so those and their trends with composition are unchecked. In crystals, the enthalpies of making ZnCl₂, GaCl₃ and InCl₃ from their metals' oxides and Cl₂, with O₂ given off, were compared with measured ones, at 298 K and with r²SCAN's harmonic modes. HSE06's were 0.06 eV off for each Cl (a root mean square; 25% of these small enthalpies), within our bar of 0.2 eV, r²SCAN's 28%, DD-PBE0's 24% and HISS's 9%. HSE06's changes between metals were off by 12% of the measured changes, within our bar of 50%. None has dispersion, which would lower these open crystals, so errors may cancel there. HSE06's gap of amorphous InGaZnO₄ is 21% under measured ones, and DD-PBE0's and HISS's are 8 to 9% over."], "members": [{"member": "In:Ga:Zn = 2:1:1, cooled at 10 K/ps", "note": "Over 6 of 8 sites, with a standard error of about 0.28. Those that have it needn't be typical. Hops were searched at 7 sites, which lets a form settle lower.", "r²SCAN": -1.75, "HSE06": -1.75, "DD-PBE0": -2.18, "HISS": -2.52, "HSE06, relaxed": -1.78}, {"member": "In:Ga:Zn = 1:2:1, cooled at 10 K/ps", "note": "Over 6 of 8 sites, with a standard error of about 0.22. Those that have it needn't be typical. Hops were searched at 6 sites, which lets a form settle lower.", "r²SCAN": -2.43, "HSE06": -2.38, "DD-PBE0": -2.92, "HISS": -3.05, "HSE06, relaxed": -2.42}], "agreement": {"margin": 0.4, "all methods": {"on_each_member's_sign": {"agree": 2, "disagree": 0}, "on_each_pair's_order": {"agree": 1, "disagree": 0}}, "HSE06 against r²SCAN": {"on_each_member's_sign": {"agree": 2, "disagree": 0}, "on_each_pair's_order": {"agree": 1, "disagree": 0}, "mean_difference": 0.025, "mean_absolute_difference_as_percent_of_the_mean_size": 1.2, "mean_absolute_difference_in_changes_between_members_as_percent_of_their_mean_size": 7.4}, "DD-PBE0 against r²SCAN": {"on_each_member's_sign": {"agree": 2, "disagree": 0}, "on_each_pair's_order": {"agree": 1, "disagree": 0}, "mean_difference": -0.46, "mean_absolute_difference_as_percent_of_the_mean_size": 22.0, "mean_absolute_difference_in_changes_between_members_as_percent_of_their_mean_size": 8.8}, "HISS against r²SCAN": {"on_each_member's_sign": {"agree": 2, "disagree": 0}, "on_each_pair's_order": {"agree": 1, "disagree": 0}, "mean_difference": -0.695, "mean_absolute_difference_as_percent_of_the_mean_size": 33.3, "mean_absolute_difference_in_changes_between_members_as_percent_of_their_mean_size": 22.1}, "HSE06, relaxed against r²SCAN": {"on_each_member's_sign": {"agree": 2, "disagree": 0}, "on_each_pair's_order": {"agree": 1, "disagree": 0}, "mean_difference": -0.01, "mean_absolute_difference_as_percent_of_the_mean_size": 1.0, "mean_absolute_difference_in_changes_between_members_as_percent_of_their_mean_size": 5.9}}}]}